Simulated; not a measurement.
{"material": "Re(0001) on MoN(0001) (δ-MoN structure)", "family": "metal films on conducting carbides and nitrides", "design": {"metal": "Re(0001)", "substrate": "MoN(0001)"}, "interface": "Re(0001) on MoN(0001) (δ-MoN structure)", "metal_structure": "hcp", "model": "A clean film on a clean face, at 0 K. It is strained to a common cell with at least six of its atoms to a layer, and never to a smaller one or a multiple of that, even where the two lattices match, so it usually meets the face at many different sites. The work of adhesion is the work to part them, or twice the metal's surface energy if that is less. The contact angle follows from it by the Young–Dupré equation.", "method": "r²SCAN+rVV10 with PAW at 450 eV, in the DFT code. The learned potential PET-MAD searched for the face's reconstruction and the film's placing, and DFT relaxed the lowest that it found, with the ceramic's lower half held and the film's outer layers rigid. There is no dipole correction. Each material's crystal and surface energy, and an insulator's band edges, were calculated once beforehand, and aren't among this design's timed runs.", "check_against_measurements": {"summary": "The work of adhesion was compared with published wetting, mostly read at second hand (Samsonov 1980, Xiao 1996, Nicholas 1998, Frage 2002, and others). Nearly all is of liquid drops, whose works were divided by 0.78, the median ratio of the liquids' measured tensions to the calculated surface energies. Only six pairs on these crystals were scored, too few for a verdict. Changes between Ag, Cu, Co and Ni on TiN were 0.89 J/m² off, against 1.68 for predicting none. The one change of substrate was 2.7 J/m² off, against a single doubtful angle for Co on ZrN, so the least change is supported only for a change of metal. On TiN and TiC, Ag, Cu, Co and Sn came out 0.5 to 1.2 J/m² too high. Pairs that reacted in the laboratory or were disputed were left out, though some are allowed here, such as Co on TiC. The angle was not scored, and the height is unchecked. Those six are all on the rock salt structure. Two that were found later, Cu on Mo₂C and Ag on Ti₂SnC, were missed by 0.1 and 0.2 J/m². The second was calculated to wet fully, so its value is just twice silver's surface energy. The other structures are unchecked, as are films of Sb, Bi and compounds.", "properties": {"work of adhesion": {"bar": "missed, with an error in a change of 1.30 J/m² where at most 0.45 was allowed, on 4 independent changes where 8 were needed", "least_change_taken_as_resolved": "1.5 J/m²"}}}, "work_of_adhesion_J_per_m2": 4.08, "work_to_part_J_per_m2": 4.08, "work_to_part_before_sides_relax_J_per_m2": 5.39, "work_to_part_by_PET_MAD_J_per_m2": 3.62, "given_back_as_sides_relax_J_per_m2": {"film": 0.36, "ceramic": 0.94}, "contact_angle_degrees": 74, "metal_surface_energy_J_per_m2": 3.21, "ceramic_surface_energy_mean_of_both_faces_J_per_m2": 2.77, "first_layer_above_highest_ceramic_atom_angstrom": 1.06, "first_layer_to_nearest_ceramic_atom": {"Re–N": {"least_angstrom": 1.92, "mean_angstrom": 2.16, "film_atoms": 13, "film_atoms_near_the_least": 11, "near_means_within_angstrom": 0.35}, "Re–Mo": {"least_angstrom": 2.62, "mean_angstrom": 2.9, "film_atoms": 13, "film_atoms_near_the_least": 10, "near_means_within_angstrom": 0.35}}, "in_the_top_angstrom_of_a_cell_of_the_bare_face": "2 N", "area_angstrom2": 85.1, "film_principal_strains": [-0.0011, -0.0011], "angle_as_laid_between_film_shortest_in_plane_bond_and_face_shortest_repeat_degrees": 16.1, "k_mesh": [3, 3, 1], "crystals": ["MoN is indexed in P63mc, with a = 5.723 Å, c = 5.630 Å, as DFT relaxed it. It started from the Crystallography Open Database's entry 1532798, which PET-MAD relaxed first."], "structure_relaxed_by_PET_MAD": {"cell_angstrom": [[-8.585, 4.957, 0.0], [-0.0, -9.913, 0.0], [0.0, 0.0, 29.924]], "elements": ["N", "N", "N", "N", "N", "N", "N", "N", "N", "Mo", "Mo", "Mo", "Mo", "Mo", "Mo", "Mo", "Mo", "Mo", "Mo", "Mo", "Mo", "N", "N", "N", "N", "N", "N", "N", "N", "N", "N", "N", "N", "Mo", "Mo", "Mo", "Mo", "Mo", "Mo", "Mo", "Mo", "Mo", "Mo", "Mo", "Mo", "N", "N", "N", "N", "N", "N", "N", "N", "N", "N", "N", "N", "Mo", "Mo", "Mo", "Mo", "Mo", "Mo", "Mo", "Mo", "Mo", "Mo", "Mo", "Mo", "N", "N", "N", "N", "N", "N", "N", "N", "N", "N", "N", "N", "Mo", "Mo", "Mo", "Mo", "Mo", "Mo", "Mo", "Mo", "Mo", "Mo", "Mo", "Mo", "N", "N", "N", "Re", "Re", "Re", "Re", "Re", "Re", "Re", "Re", "Re", "Re", "Re", "Re", "Re", "Re", "Re", "Re", "Re", "Re", "Re", "Re", "Re", "Re", "Re", "Re", "Re", "Re", "Re", "Re", "Re", "Re", "Re", "Re", "Re", "Re", "Re", "Re", "Re", "Re", "Re", "Re", "Re", "Re", "Re", "Re", "Re", "Re", "Re", "Re", "Re", "Re", "Re", "Re"], "positions_angstrom": [[-5.732, -1.66, 5.509], [-0.009, -1.66, 5.509], [-2.871, -6.616, 5.509], [-1.429, -4.122, 5.507], [-4.291, 0.835, 5.507], [-7.153, -4.122, 5.507], [-1.439, -9.08, 5.5], [-4.301, -4.124, 5.5], [-7.163, 0.833, 5.5], [-2.863, -4.957, 6.669], [-5.725, -0.0, 6.669], [-0.001, -0.0, 6.669], [-7.198, 2.454, 6.607], [-1.475, -7.459, 6.607], [-4.337, -2.502, 6.607], [-1.388, -2.505, 6.612], [-4.25, 2.451, 6.612], [-7.111, -2.505, 6.612], [-0.003, -4.912, 6.61], [-2.865, 0.045, 6.61], [-5.726, -4.912, 6.61], [-2.858, -1.658, 7.914], [-5.72, 3.298, 7.914], [-8.582, -1.658, 7.914], [-1.422, -4.136, 8.093], [-4.283, 0.82, 8.093], [-7.145, -4.136, 8.093], [-7.176, 0.84, 8.061], [-1.452, -9.073, 8.061], [-4.314, -4.116, 8.061], [-8.584, 3.303, 8.106], [-2.861, -6.61, 8.106], [-5.722, -1.653, 8.106], [-2.931, -4.899, 9.484], [-5.793, 0.058, 9.484], [-0.07, -9.855, 9.484], [-1.541, -2.44, 9.449], [-4.403, 2.517, 9.449], [-7.264, -2.44, 9.449], [-2.814, -0.127, 9.457], [-5.675, -5.083, 9.457], [-8.537, -0.127, 9.457], [-4.172, -2.451, 9.453], [-7.034, 2.506, 9.453], [-1.311, -7.408, 9.453], [-0.0, -3.304, 10.747], [-2.862, 1.652, 10.747], [-5.723, -3.304, 10.747], [-4.293, -0.826, 10.925], [-7.155, 4.131, 10.925], [-1.432, -5.782, 10.925], [-2.862, -3.305, 10.925], [-5.723, 1.651, 10.925], [-0.0, -8.262, 10.925], [-1.43, -0.826, 10.925], [-4.292, -5.782, 10.925], [-7.154, -0.826, 10.925], [-2.847, -5.037, 12.339], [-5.702, -0.059, 12.318], [-8.585, -5.038, 12.278], [-7.261, 2.453, 12.309], [-1.53, -7.466, 12.229], [-4.388, -2.494, 12.34], [-1.348, -2.515, 12.28], [-4.194, 2.443, 12.299], [-7.044, -2.477, 12.271], [-0.005, -4.813, 12.288], [-2.895, 0.117, 12.273], [-5.714, -4.82, 12.253], [-2.875, -1.684, 13.758], [-5.729, -6.62, 13.667], [0.006, -6.566, 13.632], [-1.415, -4.161, 13.759], [-4.283, 0.808, 13.784], [-7.21, -4.082, 13.677], [-7.115, 0.854, 13.753], [-1.444, -9.114, 13.666], [-4.266, -4.115, 13.763], [-0.126, -1.578, 16.315], [-2.833, -6.66, 16.02], [-5.842, -1.727, 16.394], [-2.816, -4.934, 15.11], [-5.655, -0.039, 15.094], [-0.002, -9.901, 14.984], [-1.398, -2.502, 15.035], [-4.364, -7.436, 15.101], [-7.216, -2.437, 15.043], [-2.871, -0.052, 15.18], [-5.864, -4.964, 14.997], [-8.538, -0.052, 15.165], [-4.2, -2.509, 15.232], [-7.103, 2.546, 15.116], [-1.436, -7.404, 14.885], [-6.924, 0.907, 16.417], [-1.32, -8.949, 16.271], [-5.042, -4.246, 16.601], [-7.828, -7.758, 17.829], [-8.389, -5.102, 17.824], [-10.506, -6.914, 17.59], [-7.201, -0.59, 17.744], [-9.034, -2.418, 17.52], [-11.078, -4.295, 17.889], [-12.977, 3.788, 17.736], [-9.802, 0.305, 17.607], [-11.726, -1.658, 17.941], [-13.72, -3.579, 17.609], [-12.242, 1.087, 17.872], [-5.741, -5.929, 17.643], [-6.48, -3.238, 17.731], [-7.313, -6.236, 19.913], [-8.0, -3.533, 19.948], [-9.977, -5.473, 19.933], [-6.69, -8.924, 19.941], [-8.69, -0.895, 19.869], [-10.619, -2.791, 19.988], [-12.667, -4.68, 19.986], [-9.358, 1.782, 19.917], [-11.284, -0.122, 20.002], [-13.32, -2.056, 19.96], [-11.969, 2.596, 19.985], [-13.939, 0.616, 19.953], [-6.024, -1.671, 19.92], [-7.789, -7.75, 22.199], [-8.45, -5.081, 22.199], [-10.431, -6.987, 22.199], [-7.129, -0.505, 22.199], [-9.11, -2.412, 22.199], [-11.091, -4.318, 22.199], [-13.072, 3.689, 22.199], [-9.77, 0.257, 22.199], [-11.751, -1.649, 22.199], [-13.733, -3.556, 22.199], [-12.412, 1.02, 22.199], [-5.808, -5.843, 22.199], [-6.468, -3.174, 22.199], [-7.349, -6.225, 24.424], [-8.009, -3.556, 24.424], [-9.99, -5.462, 24.424], [-6.688, -8.894, 24.424], [-8.67, -0.887, 24.424], [-10.651, -2.793, 24.424], [-12.632, -4.7, 24.424], [-9.33, 1.782, 24.424], [-11.311, -0.124, 24.424], [-13.292, -2.031, 24.424], [-11.972, 2.545, 24.424], [-13.953, 0.638, 24.424], [-6.028, -1.649, 24.424]]}, "structure_relaxed_by_DFT": {"cell_angstrom": [[-8.585, 4.957, 0.0], [-0.0, -9.913, 0.0], [0.0, 0.0, 29.924]], "elements": ["N", "N", "N", "N", "N", "N", "N", "N", "N", "Mo", "Mo", "Mo", "Mo", "Mo", "Mo", "Mo", "Mo", "Mo", "Mo", "Mo", "Mo", "N", "N", "N", "N", "N", "N", "N", "N", "N", "N", "N", "N", "Mo", "Mo", "Mo", "Mo", "Mo", "Mo", "Mo", "Mo", "Mo", "Mo", "Mo", "Mo", "N", "N", "N", "N", "N", "N", "N", "N", "N", "N", "N", "N", "Mo", "Mo", "Mo", "Mo", "Mo", "Mo", "Mo", "Mo", "Mo", "Mo", "Mo", "Mo", "N", "N", "N", "N", "N", "N", "N", "N", "N", "N", "N", "N", "Mo", "Mo", "Mo", "Mo", "Mo", "Mo", "Mo", "Mo", "Mo", "Mo", "Mo", "Mo", "N", "N", "N", "Re", "Re", "Re", "Re", "Re", "Re", "Re", "Re", "Re", "Re", "Re", "Re", "Re", "Re", "Re", "Re", "Re", "Re", "Re", "Re", "Re", "Re", "Re", "Re", "Re", "Re", "Re", "Re", "Re", "Re", "Re", "Re", "Re", "Re", "Re", "Re", "Re", "Re", "Re", "Re", "Re", "Re", "Re", "Re", "Re", "Re", "Re", "Re", "Re", "Re", "Re", "Re"], "positions_angstrom": [[-5.732, -1.66, 5.509], [-0.009, -1.66, 5.509], [-2.871, -6.616, 5.509], [-1.429, -4.122, 5.507], [-4.291, 0.835, 5.507], [-7.153, -4.122, 5.507], [-1.439, -9.08, 5.5], [-4.301, -4.124, 5.5], [-7.163, 0.833, 5.5], [-2.863, -4.957, 6.669], [-5.725, -0.0, 6.669], [-0.001, -0.0, 6.669], [-7.198, 2.454, 6.607], [-1.475, -7.459, 6.607], [-4.337, -2.502, 6.607], [-1.388, -2.505, 6.612], [-4.25, 2.451, 6.612], [-7.111, -2.505, 6.612], [-0.003, -4.912, 6.61], [-2.865, 0.045, 6.61], [-5.726, -4.912, 6.61], [-2.858, -1.658, 7.914], [-5.72, 3.298, 7.914], [-8.582, -1.658, 7.914], [-1.422, -4.136, 8.093], [-4.283, 0.82, 8.093], [-7.145, -4.136, 8.093], [-7.176, 0.84, 8.061], [-1.452, -9.073, 8.061], [-4.314, -4.116, 8.061], [-8.584, 3.303, 8.106], [-2.861, -6.61, 8.106], [-5.722, -1.653, 8.106], [-2.931, -4.899, 9.484], [-5.793, 0.058, 9.484], [-0.07, -9.855, 9.484], [-1.541, -2.44, 9.449], [-4.403, 2.517, 9.449], [-7.264, -2.44, 9.449], [-2.814, -0.127, 9.457], [-5.675, -5.083, 9.457], [-8.537, -0.127, 9.457], [-4.172, -2.451, 9.453], [-7.034, 2.506, 9.453], [-1.311, -7.408, 9.453], [0.0, -3.304, 10.747], [-2.862, 1.652, 10.747], [-5.723, -3.304, 10.747], [-4.293, -0.826, 10.925], [-7.155, 4.131, 10.925], [-1.432, -5.782, 10.925], [-2.862, -3.305, 10.925], [-5.723, 1.651, 10.925], [0.0, -8.262, 10.925], [-1.43, -0.826, 10.925], [-4.292, -5.782, 10.925], [-7.154, -0.826, 10.925], [-2.852, -4.974, 12.294], [-5.702, 0.002, 12.278], [-8.583, -4.979, 12.246], [-7.213, 2.399, 12.282], [-1.501, -7.496, 12.219], [-4.338, -2.539, 12.309], [-1.394, -2.554, 12.26], [-4.249, 2.404, 12.269], [-7.1, -2.519, 12.249], [-0.002, -4.817, 12.303], [-2.887, 0.11, 12.298], [-5.707, -4.826, 12.262], [-2.872, -1.664, 13.777], [-5.709, -6.602, 13.662], [0.022, -6.552, 13.652], [-1.405, -4.142, 13.789], [-4.29, 0.816, 13.81], [-7.187, -4.069, 13.699], [-7.124, 0.864, 13.753], [-1.454, -9.111, 13.693], [-4.253, -4.09, 13.783], [-0.037, -1.513, 16.257], [-2.832, -6.616, 15.975], [-5.85, -1.689, 16.381], [-2.814, -4.878, 15.103], [-5.695, 0.0, 15.106], [0.01, -9.849, 14.982], [-1.372, -2.448, 15.049], [-4.342, -7.411, 15.077], [-7.203, -2.41, 15.059], [-2.832, -0.026, 15.177], [-5.817, -4.928, 14.987], [-8.528, 0.001, 15.157], [-4.228, -2.482, 15.216], [-7.092, 2.554, 15.097], [-1.425, -7.39, 14.89], [-6.984, 0.951, 16.413], [-1.308, -8.922, 16.334], [-5.248, -4.233, 16.7], [-7.92, -7.684, 17.872], [-8.54, -5.031, 17.797], [-10.598, -6.874, 17.532], [-7.282, -0.489, 17.815], [-9.09, -2.385, 17.564], [-11.133, -4.225, 17.932], [-13.061, 3.817, 17.78], [-9.844, 0.372, 17.677], [-11.793, -1.584, 17.886], [-13.782, -3.516, 17.6], [-12.345, 1.102, 17.86], [-5.845, -5.841, 17.774], [-6.548, -3.137, 17.82], [-7.405, -6.164, 19.946], [-8.083, -3.497, 19.942], [-10.06, -5.426, 19.931], [-6.755, -8.849, 19.916], [-8.766, -0.826, 19.885], [-10.688, -2.722, 19.958], [-12.727, -4.619, 19.966], [-9.424, 1.844, 19.905], [-11.359, -0.075, 19.974], [-13.362, -1.992, 19.927], [-12.044, 2.64, 19.937], [-14.005, 0.682, 19.934], [-6.087, -1.599, 19.923], [-7.857, -7.688, 22.205], [-8.517, -5.019, 22.205], [-10.498, -6.926, 22.205], [-7.197, -0.444, 22.205], [-9.178, -2.35, 22.205], [-11.159, -4.257, 22.205], [-13.14, 3.75, 22.205], [-9.838, 0.319, 22.205], [-11.819, -1.588, 22.205], [-13.8, -3.494, 22.205], [-12.48, 1.081, 22.205], [-5.876, -5.782, 22.205], [-6.536, -3.113, 22.205], [-7.417, -6.163, 24.43], [-8.077, -3.494, 24.43], [-10.058, -5.401, 24.43], [-6.756, -8.832, 24.43], [-8.738, -0.825, 24.43], [-10.719, -2.732, 24.43], [-12.7, -4.638, 24.43], [-9.398, 1.844, 24.43], [-11.379, -0.063, 24.43], [-13.36, -1.969, 24.43], [-12.04, 2.606, 24.43], [-14.021, 0.7, 24.43], [-6.096, -1.588, 24.43]]}, "notes_on_the_results": {"warnings": ["The ceramic's top, from which the height is taken, is at its highest N, and 0.49 Å above the bare face's. Of the atoms in its outer 1 Å, 5 of 6 N have risen by 0.12 to 0.49 Å and 1 of 1 Mo has risen by 0.14 Å. The rest have kept their heights within 0.1 Å."]}, "run_times": ["search of a film's placings with PET-MAD (148 atoms): 158 s on 16 vCPUs (AMD EPYC).", "r²SCAN+rVV10 relaxation of a slab, 5 runs (52 to 148 atoms): 104 to 1,608 s each on 16 vCPUs (AMD EPYC, Intel Xeon)."]}